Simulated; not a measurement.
{"formula": "Ca3TeO6", "space_group": "P2_1/c", "property": "dielectric response", "method": {"name": "r²SCAN perturbation theory, at 0 K", "program": "dft", "known_error": "In our tests against measurements, in r²SCAN, electronic permittivities of main-group and closed-shell compounds were typically 4% too high (65 crystals), and static ones under 20 were 4% off (85, mostly measured at room temperature)."}, "notes": ["The indices and the reflectance, at normal incidence, hold well below the gap and above the vibrations, and the polarisability is by Clausius and Mossotti's relation. A single permittivity is a mean over directions, and the single index and the reflectance follow from the mean electronic permittivity. The principal indices are listed lowest first, and the birefringence is their spread.", "Tensors have x along a and y in the plane of a and b, and a Born tensor is that of the atom at its site's listed position, with a row for each direction of the field. An element's sites are numbered in the structure's order.", "The listed frequencies are harmonic, at Γ and transverse, with each degenerate set given once. Stability away from Γ wasn't calculated.", "The values leave out spin–orbit coupling.", "The remaining notes are on the crystal's structure and ground state.", "The gap in r²SCAN is typically 20 to 30% too narrow, by our tests."], "structure": {"cell": {"a": 5.566, "b": 5.812, "c": 9.742, "beta": 124.55}, "sites": [["Ca", "2a", 0, 0, 0], ["Ca", "4e", 0.2288, 0.0549, 0.745], ["Te", "2d", 0.5, 0, 0.5], ["O", "4e", 0.1689, 0.1784, 0.4505], ["O", "4e", 0.26, 0.7258, 0.43], ["O", "4e", 0.3885, 0.0542, 0.2752]], "relaxed_in": "r²SCAN", "starting_structure": "a calculated one from the Materials Project"}, "values": {"static_permittivity": 13.7, "electronic_permittivity": 3.43, "ionic_permittivity": 10.3, "refractive_index": 1.85, "principal_refractive_indices": [1.839, 1.859, 1.86], "birefringence": 0.021, "reflectance_below_the_gap": 0.089, "electronic_polarisability_Å3_per_formula_unit": 13.9, "static_permittivity_tensor": [[12.2, 0, -1.3], [0, 11.5, 0], [-1.3, 0, 17.5]], "electronic_permittivity_tensor": [[3.46, 0, 0.02], [0, 3.45, 0], [0.02, 0, 3.39]], "born_charges_e": [{"site": "Ca1", "mean": 2.6, "tensor": [[2.54, 0.21, -0.25], [-0.09, 2.71, 0.06], [0.21, 0.17, 2.54]]}, {"site": "Ca2", "mean": 2.4, "tensor": [[2.45, 0.08, 0.08], [0.14, 2.44, 0.05], [-0.02, 0.14, 2.32]]}, {"site": "Te", "mean": 4.9, "tensor": [[4.93, 0.14, 0.15], [0.05, 4.9, -0.03], [-0.03, -0.01, 4.86]]}, {"site": "O1", "mean": -2.05, "tensor": [[-2.32, 0.45, -0.1], [0.44, -2.11, 0.03], [-0.12, 0.03, -1.73]]}, {"site": "O2", "mean": -2.05, "tensor": [[-1.98, -0.41, -0.17], [-0.43, -2.44, -0.28], [-0.15, -0.28, -1.72]]}, {"site": "O3", "mean": -2.05, "tensor": [[-1.89, 0.11, 0.23], [0.14, -1.69, 0.16], [0.21, 0.13, -2.57]]}], "infrared_active_frequencies_cm-1": [99, 106, 150, 153, 167, 173, 180, 204, 217, 231, 242, 248, 268, 284, 297, 299, 308, 320, 335, 347, 373, 392, 398, 413, 448, 457, 489, 619, 626, 631, 637, 661, 664], "permittivity_that_each_adds": [0.18, 2.13, 0.05, 0.17, 0.47, 0.98, 0.17, 1.42, 0.5, 0.21, 0.46, 0.04, 0.35, 0.31, 0.07, 0.01, 0.03, 0.06, 0.0, 0.0, 0.03, 0.66, 0.56, 0.66, 0.04, 0.03, 0.01, 0.15, 0.23, 0.13, 0.02, 0.15, 0.02], "other_optical_frequencies_cm-1": [121, 134, 141, 190, 192, 205, 215, 242, 255, 258, 284, 291, 406, 423, 439, 450, 454, 471, 583, 601, 604, 670, 721, 722], "highest_polar_longitudinal_frequency_cm-1": 747}, "ground_state": {"method": "r²SCAN", "program": "dft", "energy_above_hull_meV_per_atom": 0, "magnetic_order": "none"}, "notes_on_the_results": {"notes": ["Of the 10.3 that the ions add to the mean permittivity, 2.13 comes from the vibration at 106 cm⁻¹ (kinetic energy 41% Te, 40% O and 19% Ca), 1.42 from that at 204 cm⁻¹ (55% Ca, 33% O and 12% Te) and 0.98 from that at 173 cm⁻¹ (70% Ca, 18% Te and 12% O). The lowest vibration that adds 0.1 or more is at 99 cm⁻¹ (46% Te, 33% O and 20% Ca), and adds 0.18. The polar vibrations' mean frequency, weighted by what each adds and taken over inverse squares, is 170 cm⁻¹.", "The lowest optical vibration's kinetic energy is 46% Te, 33% O and 20% Ca, and the highest one's 100% O.", "The structure's symmetry forbids piezoelectricity."]}, "run_times": {"this_property": ["r²SCAN DFPT Γ-point phonons, permittivity and Born charges with their ground state (20 atoms, 36 k-points, further k-points of its own for the field's response): 42 s on 16 vCPUs (AMD EPYC)."]}}